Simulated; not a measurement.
{"formula": "BaAgScSe2S", "space_group": "Cmcm", "property": "surface energy and band edges", "of": {"face": "(0 0 1)", "termination": "half a plane of BaAgS, with Se at 2.14 Å beneath it as cut"}, "method": {"name": "r²SCAN on a slab, with HSE06 for the band edges that are marked so", "program": "dft", "known_error": "In our tests on ten faces, ionisation energies were on average 0.4 eV off in HSE06 and 0.8 in r²SCAN, and up to 1.1 and 1.7 too low (MgO), and seven faces' affinities 0.3 and 0.4 eV off on average, and up to 0.9 and 1.2; the surface energy is untested."}, "notes": ["The cut leaves half of one plane on each side, and a face that ends in a whole plane can have very different values.", "The cut breaks 10.5 Ba–Se (3.35 to 3.44 Å), 3.5 Ag–Se (2.57 Å) and 3.5 Sc–S (2.75 Å) bonds per nm², besides 7.0 Ag–Sc (3.32 Å) contacts, for the two new faces together.", "The slab is bare and stoichiometric. A learned potential (PET-OMat) chose its cut and starting positions, from which r²SCAN relaxed it, with its middle held. A reconstruction may have been missed.", "The remaining notes are on the crystal's structure and ground state.", "r²SCAN puts Cu's and Ag's filled d levels too high, so such a compound's gap is typically 0.6 to 1.1 eV too narrow, and can close."], "structure": {"cell": {"a": 4.128, "b": 13.906, "c": 10.249}, "sites": [["Ag", "4c", 0, 0.47, 0.25], ["Ba", "4c", 0, 0.7429, 0.25], ["Sc", "4a", 0, 0, 0], ["Se", "8f", 0, 0.3674, 0.0411], ["S", "4c", 0, 0.0711, 0.25]], "relaxed_in": "r²SCAN", "starting_structure": "a calculated one from the Open Quantum Materials Database", "slab": {"atoms": 72, "thickness_A": 30.7, "surface_cell": {"a": 4.13, "b": 13.91, "gamma": 90.0}}}, "values": {"surface_energy_J_per_m2": 0.57, "ionisation_energy_eV": 4.12, "electron_affinity_eV": 2.83, "ionisation_energy_hse06_eV": 4.43, "electron_affinity_hse06_eV": 2.58, "gap_at_face_eV": 1.29, "tensile_surface_stress_averaged_over_directions_N_per_m": 0.0, "outer_atoms_move_out_from_slab_middle_A": {"Ba": -0.42, "S": 0.01, "Ag": -0.04}}, "ground_state": {"method": "r²SCAN", "program": "dft", "energy_above_hull_meV_per_atom": 35, "magnetic_order": "none"}, "run_times": {"this_property": ["The learned potential PET-OMat, first guess at the structure, which DFT may not use (12 atoms): 8 s on 4 vCPUs (AMD EPYC).", "The learned potential PET-OMat, screening and relaxations of candidate slabs, 3 runs (at most 128 atoms): from 45 s (1 face) to 6.9 min (14 faces) on 16 vCPUs (AMD EPYC), summing to 8.4 min.", "r²SCAN relaxation in a fixed cell, 6 runs (cell with vacuum): from 22 s (48 atoms, 4 k-points, 5 steps) to 1.9 min (48 atoms, 8 k-points, 8 steps) on 16 vCPUs, summing to 6.2 min.", "r²SCAN single point, 7 runs (cell with vacuum): from 11 s (48 atoms, 4 k-points) to 1.7 min (72 atoms, 10 k-points) on 16 vCPUs, summing to 4.3 min.", "r²SCAN single point, 5 runs: from 22 s (12 atoms, 48 k-points) to 42 s (48 atoms, 3 k-points, cell with vacuum) on 4 vCPUs (Intel Xeon), summing to 2.8 min.", "r²SCAN single point with band energies, 3 runs (cell with vacuum): from 2.9 min (60 atoms, 10 k-points, bands at 21 k-points) to 7.6 min (72 atoms, 10 k-points, bands at 21 k-points) on 16 vCPUs (Intel Xeon), summing to 14 min.", "r²SCAN single point with band energies, 2 runs (12 atoms, bands at 1 k-point): 16 s (81 k-points) and 16 s (24 k-points) on 4 vCPUs (Intel Xeon).", "HSE06 single point with band energies (12 atoms, 81 k-points, bands at 2 k-points): 23 s on 16 vCPUs (AMD EPYC).", "HSE06 single point, 3 runs (cell with vacuum): from 72 s (36 atoms, 3 k-points) to 2.5 min (48 atoms, 3 k-points) on 16 vCPUs, summing to 5.0 min.", "Together these used 10 vCPU-hours.", "These runs were for 3 cuts of its faces together."]}}